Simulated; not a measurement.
{"formula": "KUI6", "space_group": "C2/m", "property": "band gap", "method": {"name": "HSE06, without phonons or spin–orbit coupling", "program": "dft", "known_error": "We have no test on such magnets, and in our tests on four magnetic dioxides of actinides HSE06 missed the measured gap by 0.3 eV on average."}, "notes": ["Whether the gap is direct is judged in the zone of the magnetic cell, which is twice as large as the crystal's primitive cell and folds its bands.", "Spin–orbit coupling, which is left out, splits a partly filled f shell, and may change this gap markedly.", "The remaining notes are on the crystal's structure and ground state.", "A partly filled 5f shell has several states in r²SCAN, and a calculation can end in one that is up to 0.1 eV per atom above the lowest, with another gap and another ranking of the magnetic orders.", "The ground state's moments on uranium are the spins alone, without the orbital moments that spin–orbit coupling brings. The real moments on uranium, and their order, may be quite different, or they may vanish.", "r²SCAN puts the filled 5f levels of uranium too high and the empty ones too low, so the real gap may be much wider than r²SCAN's, as it was by 1.5 to 2 eV in our tests of three dioxides.", "r²SCAN+rVV10 can choose the wrong magnetic order, or give one to a crystal that really has none."], "structure": {"cell": {"a": 8.327, "b": 12.299, "c": 7.466, "beta": 105.88}, "sites": [["K", "2a", 0, 0, 0], ["U", "2d", 0, 0.5, 0.5], ["I", "4i", 0.2343, 0, 0.684], ["I", "8j", 0.1739, 0.3295, 0.7537]], "relaxed_in": "r²SCAN+rVV10", "starting_structure": "a calculated one from the Alexandria database"}, "values": {"band_gap_eV": 1.71, "gap_type": "indirect, but nearly direct", "least_direct_gap_eV": 1.73, "band_gap_with_spin_orbit_eV": null}, "ground_state": {"method": "r²SCAN+rVV10", "program": "dft", "energy_above_hull_meV_per_atom": 20, "band_gap_eV": 1.07, "band_gap_with_spin_orbit_eV": 1.03, "magnetic_order": "antiferromagnetic"}, "notes_on_the_results": {"notes": ["HSE06 with spin–orbit coupling isn't set up here for magnets. The change that the coupling makes in r²SCAN+rVV10 would leave a gap of 1.67 eV, but what it does to this partly filled shell there needn't hold in HSE06."]}, "run_times": {"this_property": ["HSE06 single point with band energies, 2 runs (16 atoms, 12 k-points, bands at 7 k-points, spin-polarised): 8.7 to 9.3 min each on 32 vCPUs (Intel Xeon).", "PBEsol+U single point, 2 runs (16 atoms, 4 k-points, spin-polarised): 34 s to 2.0 min each on 4 vCPUs (Intel Xeon).", "PBEsol+U search for the lowest filling of the orbitals (16 atoms, 4 k-points, spin-polarised, light settings): 2.7 min on 4 vCPUs (Intel Xeon).", "Together these used 10 vCPU-hours."]}}